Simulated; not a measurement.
{"formula": "NbTeSe4", "space_group": "C2/c", "property": "band gap", "method": {"name": "HSE06, without phonons or spin–orbit coupling, but for the values that name the coupling", "program": "dft", "known_error": "In our tests HSE06 closed several narrow gaps, of up to 0.3 eV, and an optical one of 0.75 eV. A zero can also be false where the real crystal has a lower symmetry."}, "notes": ["The calculation keeps the crystal's symmetry, so it could miss a gap that needs orbitals or charges to order, or atoms to pair."], "structure": {"cell": {"a": 9.019, "b": 11.196, "c": 6.347, "beta": 109.49}, "sites": [["Nb", "4e", 0, 0.0011, 0.25], ["Te", "4e", 0, 0.4694, 0.25], ["Se", "8f", 0.0681, 0.1799, 0.5327], ["Se", "8f", 0.2164, 0.1009, 0.1034]], "relaxed_in": "r²SCAN+rVV10", "starting_structure": "a calculated one from the Alexandria database"}, "values": {"band_gap_eV": 0.0, "band_gap_with_spin_orbit_eV": 0.0}, "ground_state": {"method": "r²SCAN+rVV10", "program": "dft", "energy_above_hull_meV_per_atom": 70, "band_gap_eV": 0.0, "band_gap_with_spin_orbit_eV": 0.0, "magnetic_order": "none"}, "notes_on_the_results": {"notes": ["When HSE06 is made self-consistent with spin–orbit coupling, there is still no gap."]}, "run_times": {"this_property": ["HSE06 single point with band energies (12 atoms, 75 k-points, bands at 12 k-points): 38 s on 16 vCPUs (AMD EPYC).", "HSE06 single point (12 atoms, 75 k-points): 28 s on 16 vCPUs (AMD EPYC).", "r²SCAN+SOC single point with band energies (12 atoms, 96 k-points, with a search for the band edges over many further k-points): 56 s on 16 vCPUs (AMD EPYC).", "HSE06+SOC single point with band energies (12 atoms, 75 k-points, bands at 2 k-points): 4.4 min on 32 vCPUs (AMD EPYC).", "r²SCAN single point (12 atoms, 36 k-points): 9 s on 4 vCPUs (AMD EPYC).", "r²SCAN single point (12 atoms, 324 k-points): 13 s on 16 vCPUs (AMD EPYC).", "r²SCAN single point with band energies (12 atoms, 160 k-points, bands at 222 k-points): 21 s on 16 vCPUs (AMD EPYC).", "Together these used 3.1 vCPU-hours."]}}